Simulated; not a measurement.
{"formula": "Zn3Te2Se", "space_group": "Cc", "property": "Pockels effect", "method": {"name": "r²SCAN perturbation theory for χ⁽²⁾, the Raman tensors and the Born charges, and r²SCAN+rVV10 finite displacements for the vibrations at Γ, in a clamped cell at 0 K and at low optical frequency", "program": "The DFT code, with our own scripts for combining those by Veithen, Gonze and Ghosez's formula", "known_error": "In our tests on ten bulk crystals with gaps over 1.5 eV in r²SCAN, a main entry was typically 16% from the measured one and 0.6 to 1.3 times it, but three or four times off against films of AlN and GaN, and other entries were rougher."}, "notes": ["r is in Voigt's notation, with x along a, y along b and z normal to both. Symmetry gives the entries that aren't listed, and all change sign in the inverted crystal.", "Each largest value is over all polarisations of the light and directions of the field. The field's sense, which isn't given, is the one that makes r positive, and its parts' signs follow that.", "A field E changes the refractive index n by −n³rE/2.", "The electrons' and the ions' parts are given for the six largest entries only.", "The values leave out spin–orbit coupling.", "The remaining notes are on the crystal's structure and ground state.", "The gap in r²SCAN+rVV10 is typically 20 to 30% too narrow, by our tests.", "With spin–orbit coupling a gap in r²SCAN+rVV10 is usually too narrow, so it needn't be nearer the real one than the gap without."], "values": {"largest_r_pm_per_V": 3.68, "largest_n3r_pm_per_V": 74.6, "largest_n3r_over_the_permittivity_along_the_field_pm_per_V": 7.35, "of_the_largest_r": {"light_polarised": "along z", "field": "along z", "electrons_part_pm_per_V": 3.49, "ions_part_pm_per_V": 0.2, "clamped_permittivity_along_the_field": 10.2, "vibrations_that_give_most": [{"frequency_cm-1": 175, "part_pm_per_V": 0.14, "kinetic_energy": "77% on Zn and 23% on Te"}, {"frequency_cm-1": 199, "part_pm_per_V": 0.08, "kinetic_energy": "49% on Se and 48% on Zn"}, {"frequency_cm-1": 181, "part_pm_per_V": -0.07, "kinetic_energy": "62% on Zn and 38% on Te"}]}, "r_pm_per_V": {"r33": 3.68, "r21": 2.56, "r62": 2.56, "r11": -2.55, "r42": -1.81, "r51": -1.8, "r23": -1.78, "r13": -1.74, "r31": 0.02, "r53": 0.01}, "electrons_parts_pm_per_V": {"r33": 3.49, "r21": 2.45, "r62": 2.44, "r11": -2.42, "r42": -1.73, "r51": -1.71}, "ions_parts_pm_per_V": {"r33": 0.2, "r21": 0.11, "r62": 0.12, "r11": -0.13, "r42": -0.08, "r51": -0.09}, "refractive_indices_for_light_polarised": {"at θ = 47° from z and φ = 0° from x": 2.722, "along b": 2.725, "at θ = 43° from z and φ = 180° from x": 2.73}}, "structure": {"cell": {"a": 7.269, "b": 12.589, "c": 7.265, "beta": 109.43}, "sites": [["Zn", "4a", 0, 0.0751, 0], ["Zn", "4a", 0.0044, 0.2396, 0.5187], ["Zn", "4a", 0.0268, 0.4165, 0.0199], ["Te", "4a", 0.3847, 0.0846, 0.1374], ["Te", "4a", 0.3854, 0.253, 0.6371], ["Se", "4a", 0.3853, 0.42, 0.1382]], "relaxed_in": "r²SCAN+rVV10", "starting_structure": "a calculated one from the Alexandria database"}, "ground_state": {"method": "r²SCAN+rVV10", "program": "dft", "energy_above_hull_meV_per_atom": 13, "magnetic_order": "none"}, "notes_on_the_results": {"notes": ["The electrons' response keeps r²SCAN's own gap, which is about 1.8 eV on its k-mesh, though a mesh can miss the band edges. The cell is clamped, as above its acoustic resonances, so the part that a piezoelectric strain adds is left out.", "The product n³r is largest for about the same light and field as r.", "The ratio of n³r to the clamped permittivity along the field is largest for about the same light and field as r."]}, "run_times": {"this_property": ["r²SCAN DFPT Raman tensors and χ⁽²⁾ with their ground state (12 atoms, 4×4×4 k-mesh, 6×6×6 k-mesh for the density and further k-points of its own for the field's response): 13 min on 16 vCPUs (AMD EPYC).", "r²SCAN+rVV10 finite-difference Γ-point phonons with their ground state (12 atoms, 60 k-points): 6.8 min on 4 vCPUs (AMD EPYC 9R45).", "r²SCAN DFPT permittivity and Born charges with their ground state (12 atoms, 60 k-points, 5×5×5 k-mesh for the density and further k-points of its own for the field's response): 9.6 min on 4 vCPUs (Intel Xeon).", "Together these used 4.6 vCPU-hours."]}}